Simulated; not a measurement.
{"series": "A free film of a compound in the phase rutile (P4₂/mnm) with (101) faces, 6 layers of cations thick, in a 2×1 cell, at its crystal's own lattice, with 1 × (3 O replaced by 2 N) on each face of the cell", "what_changes": "the compound", "about": "These values are gathered from the members' own records, and the series may have further members that aren't given here. A pair of members is compared in the methods that have both. The methods disagree on it if two put it in opposite orders, each by more than any stated margin, and it's otherwise too close to tell if one is within that margin. Signs are counted likewise. A percentage is null where the mean size is within the margin. Agreement between methods doesn't show that they're right.", "quantities": [{"quantity": "the mean surface energy of its two faces, against free NH3 and H2O at 0 K, in J/m²", "methods_and_checks": ["Single points, in VASP unless another code is named, on r²SCAN+rVV10 structures that the learned potential PET-MAD searched, at 0 K with static nuclei. One-shot HSE06 is HSE06's energy and levels on r²SCAN+rVV10's orbitals, without self-consistency. It hasn't been checked against measurements. A search with twice the effort, from another seed, found a lower form, by over 0.02 J/m², in 3 of 34 films with an ending or moved ions that keep their phase. The largest gain was 0.09 J/m², or 8% of their mean surface energy. The records give the forms so found, but a film with no such start may have missed as much."], "members": [{"member": "TiO2", "r²SCAN+rVV10": 2.488, "r²SCAN": 2.215, "PBEsol": 1.906, "LDA": 2.272, "one-shot HSE06": 1.883}, {"member": "GeO2", "r²SCAN+rVV10": 2.839, "r²SCAN": 2.515, "PBEsol": 2.159, "LDA": 2.655, "one-shot HSE06": 2.142}], "agreement": {"margin": 0.02, "all methods": {"on_each_member's_sign": {"agree": 2, "disagree": 0}, "on_each_pair's_order": {"agree": 1, "disagree": 0}}, "r²SCAN against r²SCAN+rVV10": {"on_each_member's_sign": {"agree": 2, "disagree": 0}, "on_each_pair's_order": {"agree": 1, "disagree": 0}, "mean_difference": -0.298, "mean_absolute_difference_as_percent_of_the_mean_size": 11.2, "mean_absolute_difference_in_changes_between_members_as_percent_of_their_mean_size": 14.5}, "PBEsol against r²SCAN+rVV10": {"on_each_member's_sign": {"agree": 2, "disagree": 0}, "on_each_pair's_order": {"agree": 1, "disagree": 0}, "mean_difference": -0.631, "mean_absolute_difference_as_percent_of_the_mean_size": 23.7, "mean_absolute_difference_in_changes_between_members_as_percent_of_their_mean_size": 27.9}, "LDA against r²SCAN+rVV10": {"on_each_member's_sign": {"agree": 2, "disagree": 0}, "on_each_pair's_order": {"agree": 1, "disagree": 0}, "mean_difference": -0.2, "mean_absolute_difference_as_percent_of_the_mean_size": 7.5, "mean_absolute_difference_in_changes_between_members_as_percent_of_their_mean_size": 9.1}, "one-shot HSE06 against r²SCAN+rVV10": {"on_each_member's_sign": {"agree": 2, "disagree": 0}, "on_each_pair's_order": {"agree": 1, "disagree": 0}, "mean_difference": -0.651, "mean_absolute_difference_as_percent_of_the_mean_size": 24.4, "mean_absolute_difference_in_changes_between_members_as_percent_of_their_mean_size": 26.2}}}, {"quantity": "the film's energy over the compound's usual crystal, against free NH3 and H2O at 0 K, in meV per cation", "methods_and_checks": ["Single points, in VASP unless another code is named, on r²SCAN+rVV10 structures that the learned potential PET-MAD searched, at 0 K with static nuclei. One-shot HSE06 is HSE06's energy and levels on r²SCAN+rVV10's orbitals, without self-consistency. It hasn't been checked against measurements. A search with twice the effort, from another seed, found a lower form, by over 0.02 J/m², in 3 of 34 films with an ending or moved ions that keep their phase. The largest gain was 0.09 J/m², or 8% of their mean surface energy. The records give the forms so found, but a film with no such start may have missed as much."], "members": [{"member": "TiO2", "r²SCAN+rVV10": 646.7, "r²SCAN": 575.8, "PBEsol": 495.4, "LDA": 590.7, "one-shot HSE06": 489.5}, {"member": "GeO2", "r²SCAN+rVV10": 684.1, "r²SCAN": 605.9, "PBEsol": 520.2, "LDA": 639.6, "one-shot HSE06": 516.0}], "agreement": {"margin": 3.0, "all methods": {"on_each_member's_sign": {"agree": 2, "disagree": 0}, "on_each_pair's_order": {"agree": 1, "disagree": 0}}, "r²SCAN against r²SCAN+rVV10": {"on_each_member's_sign": {"agree": 2, "disagree": 0}, "on_each_pair's_order": {"agree": 1, "disagree": 0}, "mean_difference": -74.6, "mean_absolute_difference_as_percent_of_the_mean_size": 11.2, "mean_absolute_difference_in_changes_between_members_as_percent_of_their_mean_size": 19.5}, "PBEsol against r²SCAN+rVV10": {"on_each_member's_sign": {"agree": 2, "disagree": 0}, "on_each_pair's_order": {"agree": 1, "disagree": 0}, "mean_difference": -158.0, "mean_absolute_difference_as_percent_of_the_mean_size": 23.7, "mean_absolute_difference_in_changes_between_members_as_percent_of_their_mean_size": 33.7}, "LDA against r²SCAN+rVV10": {"on_each_member's_sign": {"agree": 2, "disagree": 0}, "on_each_pair's_order": {"agree": 1, "disagree": 0}, "mean_difference": -50.2, "mean_absolute_difference_as_percent_of_the_mean_size": 7.6, "mean_absolute_difference_in_changes_between_members_as_percent_of_their_mean_size": 30.7}, "one-shot HSE06 against r²SCAN+rVV10": {"on_each_member's_sign": {"agree": 2, "disagree": 0}, "on_each_pair's_order": {"agree": 1, "disagree": 0}, "mean_difference": -163.0, "mean_absolute_difference_as_percent_of_the_mean_size": 24.4, "mean_absolute_difference_in_changes_between_members_as_percent_of_their_mean_size": 29.1}}}, {"quantity": "the film's gap, in eV", "methods_and_checks": ["Single points, in VASP unless another code is named, on r²SCAN+rVV10 structures that the learned potential PET-MAD searched, at 0 K with static nuclei. One-shot HSE06 is HSE06's energy and levels on r²SCAN+rVV10's orbitals, without self-consistency. The crystals' ionisation energies in HSE06, one-shot or self-consistent, against 9 from photoemission on oxides and GaN: 7% off on average (our mark is 10%), and 3 are too large in size; the changes between them are 71% off (mark 50%), and 24 of 27 go the right way. This missed our marks. A search with twice the effort, from another seed, found a lower form, by over 0.02 J/m², in 3 of 34 films with an ending or moved ions that keep their phase. The largest gain was 0.09 J/m², or 8% of their mean surface energy. The records give the forms so found, but a film with no such start may have missed as much. One-shot gaps are wider than self-consistent ones by 10% in TiO2, 32% in CeO2, and within 5% of them in our other compounds that had both."], "members": [{"member": "TiO2", "r²SCAN+rVV10": 2.55, "one-shot HSE06": 4.0}, {"member": "GeO2", "r²SCAN+rVV10": 2.17, "one-shot HSE06": 3.19}], "agreement": {"margin": 0.05, "one-shot HSE06 against r²SCAN+rVV10": {"on_each_member's_sign": {"agree": 2, "disagree": 0}, "on_each_pair's_order": {"agree": 1, "disagree": 0}, "mean_difference": 1.24, "mean_absolute_difference_as_percent_of_the_mean_size": 52.3, "mean_absolute_difference_in_changes_between_members_as_percent_of_their_mean_size": 113.2}}}, {"quantity": "the crystal's ionisation energy through the film's faces, as their mean, in eV", "methods_and_checks": ["Single points, in VASP unless another code is named, on r²SCAN+rVV10 structures that the learned potential PET-MAD searched, at 0 K with static nuclei. One-shot HSE06 is HSE06's energy and levels on r²SCAN+rVV10's orbitals, without self-consistency. The crystals' ionisation energies in HSE06, one-shot or self-consistent, against 9 from photoemission on oxides and GaN: 7% off on average (our mark is 10%), and 3 are too large in size; the changes between them are 71% off (mark 50%), and 24 of 27 go the right way. This missed our marks. A search with twice the effort, from another seed, found a lower form, by over 0.02 J/m², in 3 of 34 films with an ending or moved ions that keep their phase. The largest gain was 0.09 J/m², or 8% of their mean surface energy. The records give the forms so found, but a film with no such start may have missed as much. One-shot gaps are wider than self-consistent ones by 10% in TiO2, 32% in CeO2, and within 5% of them in our other compounds that had both."], "members": [{"member": "TiO2", "r²SCAN+rVV10": 7.54, "one-shot HSE06": 8.23}, {"member": "GeO2", "r²SCAN+rVV10": 8.23, "one-shot HSE06": 9.12}], "agreement": {"margin": 0.05, "one-shot HSE06 against r²SCAN+rVV10": {"on_each_member's_sign": {"agree": 2, "disagree": 0}, "on_each_pair's_order": {"agree": 1, "disagree": 0}, "mean_difference": 0.79, "mean_absolute_difference_as_percent_of_the_mean_size": 10.0, "mean_absolute_difference_in_changes_between_members_as_percent_of_their_mean_size": 29.0}}}, {"quantity": "the energy of the change from the bare film, against free NH3 and H2O at 0 K, in eV for each (3 O replaced by 2 N)", "methods_and_checks": ["Single points, in VASP unless another code is named, on r²SCAN+rVV10 structures that the learned potential PET-MAD searched, at 0 K with static nuclei. One-shot HSE06 is HSE06's energy and levels on r²SCAN+rVV10's orbitals, without self-consistency. It hasn't been checked against measurements. A search with twice the effort, from another seed, found a lower form, by over 0.02 J/m², in 3 of 34 films with an ending or moved ions that keep their phase. The largest gain was 0.09 J/m², or 8% of their mean surface energy. The records give the forms so found, but a film with no such start may have missed as much."], "members": [{"member": "TiO2", "r²SCAN+rVV10": 3.197, "r²SCAN": 3.046, "PBEsol": 2.425, "LDA": 2.834, "one-shot HSE06": 2.43}, {"member": "GeO2", "r²SCAN+rVV10": 2.24, "r²SCAN": 2.091, "PBEsol": 1.595, "LDA": 2.054, "one-shot HSE06": 1.56}], "agreement": {"margin": 0.03, "all methods": {"on_each_member's_sign": {"agree": 2, "disagree": 0}, "on_each_pair's_order": {"agree": 1, "disagree": 0}}, "r²SCAN against r²SCAN+rVV10": {"on_each_member's_sign": {"agree": 2, "disagree": 0}, "on_each_pair's_order": {"agree": 1, "disagree": 0}, "mean_difference": -0.15, "mean_absolute_difference_as_percent_of_the_mean_size": 5.5, "mean_absolute_difference_in_changes_between_members_as_percent_of_their_mean_size": 0.2}, "PBEsol against r²SCAN+rVV10": {"on_each_member's_sign": {"agree": 2, "disagree": 0}, "on_each_pair's_order": {"agree": 1, "disagree": 0}, "mean_difference": -0.709, "mean_absolute_difference_as_percent_of_the_mean_size": 26.1, "mean_absolute_difference_in_changes_between_members_as_percent_of_their_mean_size": 13.3}, "LDA against r²SCAN+rVV10": {"on_each_member's_sign": {"agree": 2, "disagree": 0}, "on_each_pair's_order": {"agree": 1, "disagree": 0}, "mean_difference": -0.275, "mean_absolute_difference_as_percent_of_the_mean_size": 10.1, "mean_absolute_difference_in_changes_between_members_as_percent_of_their_mean_size": 18.5}, "one-shot HSE06 against r²SCAN+rVV10": {"on_each_member's_sign": {"agree": 2, "disagree": 0}, "on_each_pair's_order": {"agree": 1, "disagree": 0}, "mean_difference": -0.724, "mean_absolute_difference_as_percent_of_the_mean_size": 26.6, "mean_absolute_difference_in_changes_between_members_as_percent_of_their_mean_size": 9.1}}}, {"quantity": "the mean surface stress, in N/m", "methods_and_checks": ["Single points, in VASP unless another code is named, on r²SCAN+rVV10 structures that the learned potential PET-MAD searched, at 0 K with static nuclei. One-shot HSE06 is HSE06's energy and levels on r²SCAN+rVV10's orbitals, without self-consistency. It hasn't been checked against measurements. A search with twice the effort, from another seed, found a lower form, by over 0.02 J/m², in 3 of 34 films with an ending or moved ions that keep their phase. The largest gain was 0.09 J/m², or 8% of their mean surface energy. The records give the forms so found, but a film with no such start may have missed as much."], "members": [{"member": "TiO2", "r²SCAN+rVV10": -2.37}, {"member": "GeO2", "r²SCAN+rVV10": -1.4}]}]}